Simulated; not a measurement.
{"formula": "Ni3PtGa4", "space_group": "R3", "property": "optical response and colour of a metal", "method": {"name": "r²SCAN", "program": "dft", "known_error": "In our tests on 21 metals, its reflectance near 633 nm missed the measured one by 4 percentage points in the median, but by 19 to 28 in copper, TiN and AuAl₂, and in an earlier test by 38 in VN."}, "notes": ["The spectrum is that of independent particles, without local fields or spin–orbit coupling. The free electrons' damping isn't calculated, but taken as 0.1 eV. The transitions between bands are smeared by 0.1 eV, and their lifetimes, which would smooth peaks and dips, are left out.", "A reflectance is a flat surface's at normal incidence, and the colour is that of its mirror reflection in daylight. They and ε are means over polarisations. The film is free-standing and has that mean ε, and the sunlight is AM1.5G. The sphere is far smaller than the wavelength, and a value for a range is a mean over photon energy. The dip is the lowest clear local minimum from 390 to 750 nm, and its place is only rough.", "The lowest plasmon is taken as the first energy at which ε₁ rises through zero with an ε₂ under 2, or under 5 if that zero is sharp. The strongest peak of energy loss can lie far higher. Over 8 eV ε₁ often grazes zero, so the plasmon can be many eV wide, and another zero could have counted. Its energy hasn't been tested against measurement."], "structure": {"cell": {"a": 6.636, "c": 8.178}, "sites": [["Ni", "9b", 0.0235, 0.7622, 0], ["Pt", "3a", 0, 0, 0.5195], ["Ga", "3a", 0, 0, 0.2138], ["Ga", "9b", 0.1039, 0.4044, 0.4398]], "relaxed_in": "r²SCAN", "starting_structure": "a calculated one from the Materials Project"}, "values": {"unscreened_plasma_energy_of_free_electrons_eV": 3.17, "polarisation_of_plasmon_and_onset": "none, as they are those of the mean ε", "lowest_plasmon_eV": 17.68, "interband_onset_eV": null, "reflectance_percent": {"450 nm": 49, "550 nm": 55, "633 nm": 55, "650 nm": 54}, "permittivity_at_633_nm": {"ε1": 6.7, "ε2": 27}, "dip_in_reflectance": {"wavelength_nm": 700, "reflectance_percent": 50}, "interband_ε2": {"0.5 eV": 35, "0.75 eV": 49, "1 eV": 32, "1.25 eV": 30, "1.5 eV": 28, "2 eV": 27, "3 eV": 15, "5 eV": 12}, "colour_CIELAB": {"L*": 79, "a*": -1, "b*": 6, "C*": 6}, "sunlight_absorbed_by_an_opaque_piece_percent": 45, "daylight_through_a_10_nm_film_percent": 20, "width_of_hyperbolic_range_eV": 0.0, "absorption_of_a_small_sphere_in_water_um2_per_um3": {"400 to 700 nm": 13, "700 to 1350 nm": 4.7}, "mean_interband_ε2_from_800_to_2500_nm": 37}, "ground_state": {"method": "r²SCAN", "program": "dft", "energy_above_hull_meV_per_atom": 16, "magnetic_order": "none"}, "notes_on_the_results": {"notes": ["The free electrons' plasma energy is 3.17 eV (3.1 across c and 3.2 along c). The mean ε₁ first rises through zero at 0.42 eV, but with an ε₂ of 35 that is too damped to count as a plasmon. The lowest zero that is sharp, or has little loss, is the plasmon at 17.68 eV.", "Up to 8 eV, the mean ε₂ of the transitions between bands has a local peak of 54 at 0.7 eV. It is already over 1 at 0.3 eV, the lowest energy that is looked at, so no onset is given. A clear window, in which it stays under 1 just above the plasmon, is looked for only where the plasmon lies under 5 eV.", "The absorption of a small sphere of it in water has no strong, clear peak between 0.5 and 5 eV, but rises to 41 μm² per μm³ by 5 eV. The sphere's plasmon needs ε₁ near −3.5 and a small ε₂.", "From 2.25 eV to 2.86 eV, ε₁ is negative for one polarisation and positive for another, and that is the widest of several such stretches. But to count as hyperbolic it has to be larger in size than ε₂ in both, and no such range is 0.05 eV wide. Within that stretch it comes nearest at 2.64 eV, where ε is −1.7 + 17i across c and 2.5 + 15i along c."]}, "run_times": {"this_property": ["r²SCAN single point with independent-particle optics (8 atoms, 648 k-points, 118 bands, k·p interpolation between the k-points): 2.0 min on 4 vCPUs (AMD EPYC)."]}}